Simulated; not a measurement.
{"formula": "CaFeO3", "space_group": "Imma", "property": "optical response and colour of a metal", "method": {"name": "r²SCAN+U (U = 2.5 eV on Fe)", "program": "dft", "known_error": "In our tests on 21 metals, its reflectance near 633 nm missed the measured one by 4 percentage points in the median, but by 19 to 28 in copper, TiN and AuAl₂, and in an earlier test by 38 in VN."}, "notes": ["The spectrum is that of independent particles, without local fields or spin–orbit coupling. The free electrons' damping isn't calculated, but taken as 0.1 eV. The transitions between bands are smeared by 0.1 eV, and their lifetimes, which would smooth peaks and dips, are left out.", "A reflectance is a flat surface's at normal incidence, and the colour is that of its mirror reflection in daylight. They and ε are means over polarisations. The film is free-standing and has that mean ε, and the sunlight is AM1.5G. The sphere is far smaller than the wavelength, and a value for a range is a mean over photon energy. The dip is the lowest clear local minimum from 390 to 750 nm, and its place is only rough.", "These are the figures of the magnetic order that is given, and can change much with that order. The plasma energy and colour can be far off if the moments are false.", "The lowest plasmon is taken as the first energy at which ε₁ rises through zero with an ε₂ under 2, or under 5 if that zero is sharp. The strongest peak of energy loss can lie far higher.", "The remaining notes are on the crystal's structure and ground state.", "r²SCAN+U can choose the wrong magnetic order, or give one to a crystal that really has none."], "caution": "The crystal's structure or ground state is in some doubt; see the notes after the results.", "structure": {"cell": {"a": 5.317, "b": 7.501, "c": 5.377}, "sites": [["Ca", "4e", 0, 0.25, 0.4916], ["Fe", "4a", 0, 0, 0], ["O", "4e", 0, 0.25, 0.9247], ["O", "8g", 0.25, 0.041, 0.25]], "relaxed_in": "r²SCAN+U (U = 2.5 eV on Fe)", "starting_structure": "a calculated one from the Alexandria database"}, "values": {"unscreened_plasma_energy_of_free_electrons_eV": 2.98, "least_unscreened_plasma_energy_over_polarisations_eV": 2.78, "polarisation_of_plasmon_and_onset": "along a", "lowest_plasmon_eV": 4.48, "interband_onset_eV": null, "width_of_clear_window_above_plasmon_eV": 0.0, "reflectance_percent": {"450 nm": 31, "550 nm": 27, "633 nm": 22, "650 nm": 22}, "permittivity_at_633_nm": {"ε1": 3.8, "ε2": 4.5}, "dip_in_reflectance": {"wavelength_nm": 650, "reflectance_percent": 22}, "interband_ε2": {"0.5 eV": 3.8, "0.75 eV": 4.2, "1 eV": 5.7, "1.25 eV": 7.9, "1.5 eV": 7.8, "2 eV": 4.5, "3 eV": 8.4, "5 eV": 1.2}, "colour_CIELAB": {"L*": 58, "a*": -2, "b*": -7, "C*": 7}, "sunlight_absorbed_by_an_opaque_piece_percent": 66, "daylight_through_a_10_nm_film_percent": 57, "width_of_hyperbolic_range_eV": 0.0, "absorption_of_a_small_sphere_in_water_um2_per_um3": {"400 to 700 nm": 16, "700 to 1350 nm": 13}, "mean_interband_ε2_from_800_to_2500_nm": 6.0}, "ground_state": {"method": "r²SCAN+U", "program": "dft", "energy_above_hull_meV_per_atom": 9, "magnetic_order": "ferromagnetic"}, "notes_on_the_results": {"notes": ["The free electrons' plasma energy is 2.98 eV (3.1 along a, 2.8 along b and 3.0 along c). The plasmon is given for light polarised along a, where the crystal conducts best. That polarisation's ε₁ first rises through zero at 1.01 eV, but with an ε₂ of 7.9 that is too damped to count as a plasmon. The lowest zero that is sharp, or has little loss, is the plasmon at 4.48 eV. By axis, the lowest plasmons are: 4.48 eV (a zero at 1.01 eV is too damped) along a, none under 8 eV (a zero at 0.84 eV is too damped) along b and 4.44 eV (a zero at 0.93 eV is too damped) along c.", "Up to 8 eV, the mean ε₂ of the transitions between bands has local peaks of 8.3 at 1.4 eV, 9.2 at 3.2 eV and 2.6 at 6.2 eV. For light polarised along a, the ε₂ of the transitions between bands is already over 1 at 0.3 eV, the lowest energy that is looked at, so no onset is given. It is over 1 at the plasmon, so no clear window, in which it would stay under 1, opens there.", "At 633 nm, depending on the polarisation, it reflects 19% along a, 24% along b and 24% along c, a contrast of 6 points by the unrounded values.", "Between 0.5 and 5 eV, a small sphere of it in water absorbs with its most prominent peak at 4.08 eV, where its cross-section for each volume is 88 μm² per μm³ and ε is −1.3 + 3.1i for the polarisation that absorbs most. The sphere's plasmon needs ε₁ near −3.5 and a small ε₂.", "From 1.47 eV to 1.64 eV, ε₁ is negative for one polarisation and positive for another, and that is the widest of several such stretches. But to count as hyperbolic it has to be larger in size than ε₂ in both, and no such range is 0.05 eV wide. Within that stretch it comes nearest at 1.56 eV, where ε is −0.44 + 6.5i along a, 2.0 + 7.8i along b and 1.1 + 7.1i along c.", "The remaining notes are on the crystal's structure and ground state.", "The crystal lies 9 meV per atom above another structure of this formula, one from the Materials Project in space group Pnma.", "The crystal comes out as a metal with its U, which suits insulators: a U favours moments, and an order of charges or orbitals that would open a gap can be missed."]}, "run_times": {"this_property": ["r²SCAN+U single point with independent-particle optics (10 atoms, 800 k-points, 400-point k-mesh for the optics, 106 bands, k·p interpolation between the k-points, spin-polarised): 33 s on 16 vCPUs (AMD EPYC)."]}}